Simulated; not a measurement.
{"formula": "PtAu2Zn8", "space_group": "C2/m", "property": "electric field gradients and quadrupole couplings", "method": {"name": "r²SCAN", "program": "dft", "known_error": "These runs use's own PAW data, which differ from the ground state's."}, "notes": ["The gradients are for atoms at rest. Vzz is the tensor's principal value of largest size. A coupling is the size of eQVzz/h, for the isotope's tabulated quadrupole moment Q (Stone, IAEA, INDC(NDS)-0833, 2021). A site's number counts its element's sites in the structure's order.", "Spin–orbit coupling is left out, which can move the gradients at and beside Pt and Au. In our tests it moved some heavy elements' by next to nothing, and Bi's in Bi₂Se₃ by over half.", "We haven't compared a gradient at Pt with measurement, so the known error doesn't cover it."], "caution": "Some of these results are doubtful; see the notes after them.", "structure": {"cell": {"a": 6.773, "b": 12.38, "c": 4.418, "beta": 110.51}, "sites": [["Pt", "2a", 0, 0, 0], ["Au", "4h", 0, 0.3033, 0.5], ["Zn", "4g", 0, 0.2036, 0], ["Zn", "4i", 0.4006, 0, 0.2028], ["Zn", "8j", 0.2015, 0.104, 0.6398]], "relaxed_in": "r²SCAN", "starting_structure": "a calculated one from the Alexandria database"}, "values": {"sites": {"Pt": {"Vzz_1e21_V_per_m2": -7.84, "asymmetry": 0.83}, "Au": {"Vzz_1e21_V_per_m2": 20.7, "asymmetry": 0.27, "Vzz_axis": "at 68° to its shortest bond (to Zn)", "isotope": "197Au", "quadrupole_coupling_size_MHz": 274, "highest_NQR_line_MHz": 139}, "Zn1": {"Vzz_1e21_V_per_m2": 8.66, "asymmetry": 0.02, "isotope": "67Zn", "quadrupole_coupling_size_MHz": 25.5, "highest_NQR_line_MHz": 7.66}, "Zn2": {"Vzz_1e21_V_per_m2": -4.16, "asymmetry": 0.16, "isotope": "67Zn", "quadrupole_coupling_size_MHz": 12.3, "highest_NQR_line_MHz": 3.66}, "Zn3": {"Vzz_1e21_V_per_m2": -4.15, "asymmetry": 0.84, "isotope": "67Zn", "quadrupole_coupling_size_MHz": 12.2, "highest_NQR_line_MHz": 3.33}}}, "ground_state": {"method": "r²SCAN", "program": "dft", "energy_above_hull_meV_per_atom": 104, "magnetic_order": "none"}, "notes_on_the_results": {"notes": ["By Löwdin's projections in the DFT code, Au's d orbitals hold 9.78 electrons, and dxy + dx²−y² − (dxz + dyz)/2 − dz² is −0.05, with z along the axis of Vzz. These counts move charge from anions to cations, so they compare only between sites with like neighbours, and to about 0.03 electron. A positive imbalance makes Vzz more positive, but uneven p orbitals, which aren't counted, often outweigh it.", "The gradient at Pt is what is left of large parts that cancel.", "The gradient at Au is less sure than the known error says. Those of linear gold(I) were 11 to 38% too small, and those of square-planar gold(III) up to 1.9 mm/s off, most of all where the measured one is near zero.", "At Pt, Zn1, Zn2 and Zn3, a coarser mesh of k-points may change the gradient by up to a quarter, or by 0.04 × 10²¹ V/m² where it is small.", "Where the asymmetry is near 1, Vzz's sign and axis say little."]}, "run_times": {"this_property": ["r²SCAN single point with electric field gradients (11 atoms, 1,152 k-points): 72 s on 4 vCPUs (Intel Xeon).", "r²SCAN single point with electric field gradients on a coarser k-mesh as a check (11 atoms, 576 k-points): 66 s on 4 vCPUs (Intel Xeon).", "r²SCAN single point (11 atoms, 576 k-points): 30 s on 16 vCPUs (Intel Xeon).", "Together these used 17 vCPU-minutes."]}}